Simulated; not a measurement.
{"formula": "Cu2CdSnS4", "space_group": "I-42m", "property": "point defect", "of": {"defect": "S vacancy"}, "method": {"name": "r²SCAN supercell at one k-point, searched from several starting structures in PBEsol, corrected for its size, and set against HSE06's band edges, with the energies of the states that are stable or nearly so from a larger supercell of 128 atoms", "program": "VASP 6.6.1, with our DFT code for the band edges and the permittivity, and pydefect 0.10.1 for the correction", "known_error": "Seven anion vacancies' levels were 0.6 eV from measured ones on average; formation energies were 0.5 eV off for Schottky and Frenkel pairs, nearly all in halides, and a like calculation of neutral oxygen vacancies was 0.8 eV off; those tests had no larger supercell."}, "notes": ["The remaining notes are on the crystal's structure and ground state.", "r²SCAN puts Cu's and Ag's filled d levels too high, so such a compound's gap is typically 0.6 to 1.1 eV too narrow, and can close."], "caution": "Some of these results are doubtful; see the notes after them.", "values": {"host_band_gap_eV": 1.06, "stable_charges": [0], "further_charges_may_be_stable": true, "transition_levels": [], "formation_energy_with_fermi_level_at_valence_band_top_eV": {"0": 0.9}, "formation_energy_with_fermi_level_in_mid_gap_eV": 0.9, "growth_for_these_energies": {"favours_the_defect": "most", "chemical_potentials_from_elements_at_0_K_eV": {"S": -0.84}, "in_equilibrium_with": ["the phases into which the crystal would decompose, in its place", "elemental Cu", "solid CdS from the Materials Project", "solid SnS from the Materials Project"]}, "opposite_growth": {"chemical_potentials_from_elements_at_0_K_eV": {"S": -0.54}, "in_equilibrium_with": ["the phases into which the crystal would decompose, in its place", "solid CdS from the Materials Project", "solid Cu₃SnS₄ from Alexandria", "solid Cu₂CdSn₃S₈ from the Materials Project"], "adds_to_formation_energy_eV": 0.29}}, "structure": {"cell": {"a": 5.582, "c": 10.882}, "sites": [["Cu", "4d", 0, 0.5, 0.25], ["Cd", "2a", 0, 0, 0], ["Sn", "2b", 0, 0, 0.5], ["S", "8i", 0.2416, 0.2416, 0.3603]], "relaxed_in": "r²SCAN", "starting_structure": "a calculated one from the Materials Project"}, "ground_state": {"method": "r²SCAN", "program": "our DFT code", "energy_above_hull_meV_per_atom": 6, "magnetic_order": "none"}, "notes_on_the_results": {"notes": ["Charges from +2 to 0 were calculated, in a supercell of 48 atoms whose images lie 10.4 Å apart. There, at one mean-value k-point, away from Γ, VASP relaxed six defect structures with PBEsol, and then, with r²SCAN, the best at each charge that the defect held. A relaxation stops, often at its first step in the second functional, once it is predicted to gain under 4 meV more in the first or 8 meV in the second, and that gain is counted. One that runs out of steps may have up to 50 meV left. The size correction (after Kumagai and Oba) uses a static permittivity of 11.6 to 11.7 by axis, from our DFT code's perturbation theory with r²SCAN. That functional gives this crystal a direct gap of only 0.29 eV, so the permittivity is a rough one, from a coarse k-mesh that avoids the points of high symmetry.", "Aligned by the mean electrostatic potential, HSE06's valence-band top lies 0.64 eV below r²SCAN's, and its conduction-band bottom 0.13 eV above r²SCAN's, whose gap is 0.30 eV with the supercell's settings. These values leave out spin–orbit coupling, which narrows the ground state's gap by 0.03 eV. Unless it is said below, a deep level stays put while those edges move, so its depth changes by that edge's shift.", "With r²SCAN, VASP also relaxed the states that are stable or nearly so in a larger supercell, of 128 atoms whose images lie 15.6 Å apart, and corrected them likewise. That changed their energies by +0.02 eV at 0. The results include those changes, while the structures and any other state's energy are the first cell's. Counting from the valence-band top, the first cell alone gave no level in the gap.", "The defect is neutral at every Fermi level, with no level in the gap.", "At a charge of 0, its 2 nearest Cu (at first 2.31 Å away) move about 0.6 Å outwards, its nearest Sn (at first 2.44 Å away) moves about 0.5 Å inwards, and its nearest Cd (at first 2.54 Å away) moves about 0.3 Å inwards.", "These energies put the crystal 6 meV per atom above its competing phases of other formulas, which is within the functional's error, so it is taken as level with them, which narrows the chemical potentials' range or fixes them.", "No run was made at a negative charge, since the search stops where PBEsol shows no level of the defect's own for more electrons, so such a state isn't ruled out."]}, "run_times": {"this_property": ["Our DFT code, HSE06 single point with band energies (8 atoms, 5×5×5 k-mesh, bands at 2 k-points): 56 s on 16 vCPUs (AMD EPYC).", "Our DFT code, r²SCAN single point with band energies (8 atoms, 147 k-points, bands at 4 k-points): 10 s on 4 vCPUs (AMD EPYC).", "Our DFT code, r²SCAN DFPT permittivity and Born charges with their ground state (8 atoms, 75 k-points): 9.0 min on 4 vCPUs (AMD EPYC).", "Our DFT code, r²SCAN DFPT Γ-point phonons with their ground state (8 atoms, 75 k-points): 8.0 min on 16 vCPUs (AMD EPYC).", "pydefect, finite-size charge corrections, 3 runs: 2 to 3 s each on 4 vCPUs (AMD EPYC), summing to 7 s.", "Its runs, timed or not, include those on the perfect crystal, and any on an element, but not those behind its hull of competing phases."]}}